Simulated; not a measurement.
{"formula": "Ca2Au4Zn3Sn", "space_group": "P-4m2", "property": "electric field gradients and quadrupole couplings", "method": {"name": "r²SCAN", "program": "dft", "known_error": "These runs use's own PAW data, which differ from the ground state's."}, "notes": ["The gradients are for atoms at rest. Vzz is the tensor's principal value of largest size. A coupling is the size of eQVzz/h, for the isotope's tabulated quadrupole moment Q (Stone, IAEA, INDC(NDS)-0833, 2021). A site's number counts its element's sites in the structure's order.", "Spin–orbit coupling is left out, which can move the gradients at and beside Au and Sn. In our tests it moved some heavy elements' by next to nothing, and Bi's in Bi₂Se₃ by over half."], "caution": "Some of these results are doubtful; see the notes after them.", "structure": {"cell": {"a": 4.359, "c": 11.009}, "sites": [["Ca", "2g", 0, 0.5, 0.2425], ["Au", "1a", 0, 0, 0], ["Au", "1b", 0.5, 0.5, 0], ["Au", "2g", 0, 0.5, 0.6492], ["Zn", "1c", 0.5, 0.5, 0.5], ["Zn", "2g", 0, 0.5, 0.8746], ["Sn", "1d", 0, 0, 0.5]], "relaxed_in": "r²SCAN", "starting_structure": "a calculated one from the Alexandria database"}, "values": {"sites": {"Ca": {"Vzz_1e21_V_per_m2": 1.15, "asymmetry": 0.46, "isotope": "43Ca", "quadrupole_coupling_size_MHz": 1.14, "highest_NQR_line_MHz": 0.238}, "Au1": {"Vzz_1e21_V_per_m2": 14.0, "asymmetry": 0.0, "Vzz_axis": "along c", "isotope": "197Au", "quadrupole_coupling_size_MHz": 185, "highest_NQR_line_MHz": 92.3}, "Au2": {"Vzz_1e21_V_per_m2": 12.2, "asymmetry": 0.0, "Vzz_axis": "along c", "isotope": "197Au", "quadrupole_coupling_size_MHz": 161, "highest_NQR_line_MHz": 80.5}, "Au3": {"Vzz_1e21_V_per_m2": 12.7, "asymmetry": 0.6, "Vzz_axis": "at right angles to c", "isotope": "197Au", "quadrupole_coupling_size_MHz": 168, "highest_NQR_line_MHz": 89.1}, "Zn1": {"Vzz_1e21_V_per_m2": -0.85, "asymmetry": 0.0, "isotope": "67Zn", "quadrupole_coupling_size_MHz": 2.52, "highest_NQR_line_MHz": 0.755}, "Zn2": {"Vzz_1e21_V_per_m2": -4.41, "asymmetry": 0.05, "isotope": "67Zn", "quadrupole_coupling_size_MHz": 13.0, "highest_NQR_line_MHz": 3.9}, "Sn": {"Vzz_1e21_V_per_m2": -6.97, "asymmetry": 0.0}}}, "ground_state": {"method": "r²SCAN", "program": "dft", "energy_above_hull_meV_per_atom": 49, "magnetic_order": "none"}, "notes_on_the_results": {"notes": ["At Au3, a coarser mesh of k-points changes the gradient by 6%.", "By Löwdin's projections in the DFT code, Au1's d orbitals hold 9.78 electrons, and dxy + dx²−y² − (dxz + dyz)/2 − dz² is 0.00, with z along the axis of Vzz; Au2's d orbitals hold 9.78 electrons, and dxy + dx²−y² − (dxz + dyz)/2 − dz² is 0.00, with z along the axis of Vzz; Au3's d orbitals hold 9.69 electrons, and dxy + dx²−y² − (dxz + dyz)/2 − dz² is −0.02, with z along the axis of Vzz. These counts move charge from anions to cations, so they compare only between sites with like neighbours, and to about 0.03 electron. A positive imbalance makes Vzz more positive, but uneven p orbitals, which aren't counted, often outweigh it.", "The gradient at Au1, Au2 and Au3 is less sure than the known error says. Those of linear gold(I) were 11 to 38% too small, and those of square-planar gold(III) up to 1.9 mm/s off, most of all where the measured one is near zero.", "At Ca, Zn1, Zn2 and Sn, a coarser mesh of k-points may change the gradient by up to a quarter, or by 0.04 × 10²¹ V/m² where it is small."]}, "run_times": {"this_property": ["r²SCAN single point with electric field gradients (10 atoms, 1,960 k-points): 2.3 min on 4 vCPUs (Intel Xeon).", "r²SCAN single point with electric field gradients on a coarser k-mesh as a check (10 atoms, 968 k-points): 71 s on 4 vCPUs (Intel Xeon).", "r²SCAN single point (10 atoms, 432 k-points): 39 s on 4 vCPUs (AMD EPYC).", "Together these used 17 vCPU-minutes."]}}